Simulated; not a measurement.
{"formula": "GdAuO3", "space_group": "Pbcm", "property": "refractive index and optical absorption", "method": {"name": "r²SCAN by independent particles, moved to HSE06's gap, without excitons, local fields, phonons or spin–orbit coupling", "program": "dft", "known_error": "We have no test on magnets, and in our tests on 54 other crystals with direct gaps over 1.2 eV, it missed the refractive index measured below the gap by 3% on average."}, "notes": ["In a magnet one shift for all transitions is crude, and those within an ion's own shell, which colour many such crystals, are missing. If p, d or f levels of Au form a band edge, spin–orbit coupling mixes them, which can brighten a weak or forbidden transition, though not one that parity forbids, and can shrink the spread between polarisations. r²SCAN misplaces the f levels of Gd, so the transitions from or to them are unreliable.", "The onsets share the error of HSE06's gap. In our one test on a compound with trivalent Cu, Ag or Au, the mixed-valent AgO, HSE06's gap was a few tenths of an eV narrower than the measured one, though it often overstates other metals' gaps between d levels.", "The remaining notes are on the crystal's structure and ground state.", "The gap in r²SCAN is typically 20 to 30% too narrow, by our tests.", "r²SCAN can choose the wrong magnetic order, or give one to a crystal that really has none."], "values": {"refractive_index_at_long_wavelengths": 2.27, "electronic_permittivity": 5.18, "refractive_index_at_589_nm": 2.36, "refractive_index_at_589_nm_by_polarisation": {"along a": 2.19, "along b": 2.33, "along c": 2.54}, "birefringence_at_long_wavelengths": 0.297, "birefringence_at_589_nm": 0.345, "abbe_number": 20, "onset_of_direct_absorption_at_1_per_μm_eV": 3.76, "onset_above_band_gap_eV": 0.09, "onset_of_direct_absorption_at_10_per_μm_eV": 4.16, "direct_absorption_at_589_nm_per_μm": 0, "efficiency_of_an_ideal_solar_cell_0.5_μm_thick_by_direct_absorption_percent": 0.4}, "structure": {"cell": {"a": 3.857, "b": 12.796, "c": 5.58}, "sites": [["Gd", "4d", 0.236, 0.0781, 0.25], ["Au", "4d", 0.4404, 0.8303, 0.25], ["O", "4c", 0.3013, 0.25, 0], ["O", "8e", 0.244, 0.5767, 0.5015]], "relaxed_in": "r²SCAN", "starting_structure": "a guess, made by putting other elements into another crystal's structure, and relaxing or resizing it with learned potentials"}, "ground_state": {"method": "r²SCAN", "program": "dft", "energy_above_hull_meV_per_atom": 0, "magnetic_order": "antiferromagnetic"}, "notes_on_the_results": {"notes": ["Every transition is moved up by 1.28 eV, which makes the least direct gap 3.68 eV, as in HSE06. That is also its band gap, to within 0.02 eV.", "The transition across r²SCAN's least direct gap is weak: its Kane energy 2|p|²/m is 0.07 eV, as a mean over polarisations (0.00 along a, 0.00 along b and 0.20 along c). The first transition at that point whose mean Kane energy is 1 eV or more lies 1.61 eV higher.", "Some polarisation reaches 1 per μm at 3.69 eV, and at 3.89 eV all of them do, a spread of 0.20 eV. By axis, it is first reached at 3.88 eV along a, 3.89 eV along b and 3.69 eV along c.", "Up to 11 eV, the mean ε₂, smoothed by 0.1 eV, has peaks of 4.5 at 4.4 eV, 6.0 at 6.0 eV and 5.1 at 9.6 eV.", "In hindsight, the test on AgO probably shows no error of HSE06's."]}, "run_times": {"this_property": ["HSE06 single point with band energies (40 atoms, 18 k-points, bands at 9 k-points, spin-polarised): 2.3 min on 32 vCPUs (Intel Xeon).", "r²SCAN single point with independent-particle optics (40 atoms, 96 k-points, 48-point k-mesh for the optics, 434 bands, k·p interpolation between the k-points, spin-polarised): 8.4 min on 16 vCPUs (Intel Xeon).", "r²SCAN single point with independent-particle optics (40 atoms, 96 k-points, 1 k-point for the optics, 153 empty bands, spin-polarised): 95 s on 16 vCPUs (AMD EPYC).", "Together these used 3.9 vCPU-hours."]}}